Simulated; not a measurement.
{"formula": "Y2S3", "space_group": "Ia-3", "property": "spin–orbit splittings at the band edges", "method": {"name": "r²SCAN with spin–orbit coupling", "program": "dft", "known_error": "In our tests on 11 semiconductors with no atom heavier than tellurium, r²SCAN's split-off energies were typically 5% under the measured ones (in Carrier and Wei, arXiv:cond-mat/0403409), while its gaps are usually too narrow, and its spin splittings have had only one test against measurement (Sakano et al., arXiv:1205.3005)."}, "notes": ["The bands, and so the gap, were made self-consistent with spin–orbit coupling, with no atom moved.", "The crystal has an inversion, which with time reversal keeps every level twofold, so no band's spins are split.", "The remaining notes are on the crystal's structure and ground state.", "The gap in r²SCAN+rVV10 is typically 20 to 30% too narrow, by our tests."], "caution": "The crystal's structure or ground state is in some doubt; see the notes after the results.", "values": {"r²SCAN_gap_without_the_coupling_eV": 2.57, "r²SCAN_gap_with_the_coupling_eV": 2.55, "valence_top_at": "Γ", "conduction_bottom_at": "Γ", "valence_split_off_energy_eV": 0.07, "valence_spin_splitting_meV": 0, "valence_spin_splitting_coefficient_α_eV_Å": 0, "conduction_spin_splitting_meV": 0, "conduction_spin_splitting_coefficient_α_eV_Å": 0}, "measured": ["Measured on Y2S3 (monoclinic, P21/m): band gap 2.58 eV."], "structure": {"cell": {"a": 12.659}, "sites": [["Y", "8a", 0, 0, 0], ["Y", "24d", 0.2975, 0, 0.25], ["S", "48e", 0.0895, 0.1435, 0.6332]], "relaxed_in": "r²SCAN+rVV10", "starting_structure": "a guess, made by putting other elements into another crystal's structure, and relaxing or resizing it with learned potentials"}, "ground_state": {"method": "r²SCAN+rVV10", "program": "dft", "energy_above_hull_meV_per_atom": 13, "magnetic_order": "none"}, "notes_on_the_results": {"notes": ["Without the coupling, the valence edge at Γ is a threefold level. With it, the edge there is fourfold, counting spins, and a twofold level lies 70 meV lower, which is the split-off energy.", "Without the coupling, the conduction edge isn't a threefold level that lies clear of the other bands, so it gets no split-off energy.", "The remaining notes are on the crystal's structure and ground state.", "The crystal lies 13 meV per atom above another structure of this formula, one from the Materials Project in space group Pnma."]}, "run_times": {"this_property": ["r²SCAN single point (40 atoms, 3×3×3 k-mesh): 19 s on 4 vCPUs (Intel Xeon).", "r²SCAN single point (40 atoms, 4×4×4 k-mesh): 13 s on 16 vCPUs (AMD EPYC).", "r²SCAN single point with band energies, 2 runs (40 atoms, 3×3×3 k-mesh): 7 s (bands at 2 k-points) and 13 s (bands at 8 k-points) on 16 vCPUs (Intel Xeon).", "r²SCAN+SOC single point with band energies (40 atoms, 3×3×3 k-mesh, with a search for the band edges over many further k-points): 61 s on 16 vCPUs (Intel Xeon).", "Together these used 26 vCPU-minutes."]}}